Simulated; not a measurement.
{"formula": "C3H3AgN2O3S", "space_group": "P2_1/c", "property": "spin–orbit splittings at the band edges", "method": {"name": "r²SCAN with spin–orbit coupling", "program": "dft", "known_error": "In our tests on 11 semiconductors with no atom heavier than tellurium, r²SCAN's split-off energies were typically 5% under the measured ones (in Carrier and Wei, arXiv:cond-mat/0403409), while its gaps are usually too narrow, and its spin splittings have had only one test against measurement (Sakano et al., arXiv:1205.3005)."}, "notes": ["The bands, and so the gap, were made self-consistent with spin–orbit coupling, with no atom moved.", "The crystal has an inversion, which with time reversal keeps every level twofold, so no band's spins are split.", "Coordinates of k are in the reciprocal axes of the conventional cell.", "The remaining notes are on the crystal's structure and ground state.", "r²SCAN+rVV10 puts Cu's and Ag's filled d levels too high, so such a compound's gap is typically 0.6 to 1.1 eV too narrow, and can close."], "caution": "The crystal's structure or ground state is in some doubt; see the notes after the results.", "values": {"r²SCAN_gap_without_the_coupling_eV": 3.61, "r²SCAN_gap_with_the_coupling_eV": 3.58, "valence_top_at": "zone-boundary point k = (0, 0.5, 0.5)", "conduction_bottom_at": "zone-boundary point k = (0.5, 0, 0)", "valence_spin_splitting_meV": 0, "valence_spin_splitting_coefficient_α_eV_Å": 0, "conduction_spin_splitting_meV": 0, "conduction_spin_splitting_coefficient_α_eV_Å": 0}, "structure": {"cell": {"a": 7.039, "b": 5.471, "c": 14.291, "beta": 90.9}, "sites": [["Ag", "2a", 0, 0, 0], ["Ag", "2b", 0.5, 0, 0], ["C", "4e", 0.1558, 0.0496, 0.2086], ["C", "4e", 0.2527, 0.5907, 0.7759], ["C", "4e", 0.2854, 0.6854, 0.2337], ["O", "4e", 0.175, 0.5691, 0.9531], ["O", "4e", 0.3556, 0.2401, 0.8817], ["O", "4e", 0.5019, 0.6433, 0.9055], ["N", "4e", 0.1299, 0.5807, 0.6308], ["N", "4e", 0.2081, 0.6985, 0.1478], ["H", "4e", 0.1045, 0.2348, 0.2128], ["H", "4e", 0.2182, 0.5787, 0.0934], ["H", "4e", 0.3567, 0.5243, 0.2599], ["S", "4e", 0.3258, -0.005, 0.3886]], "relaxed_in": "r²SCAN+rVV10", "starting_structure": "a measured one from the Crystallography Open Database"}, "ground_state": {"method": "r²SCAN+rVV10", "program": "dft", "energy_above_hull_meV_per_atom": 284, "magnetic_order": "none"}, "notes_on_the_results": {"notes": ["Without the coupling, neither edge is a threefold level that lies clear of the other bands, so no split-off energy is given.", "The remaining notes are on the crystal's structure and ground state.", "Its volume ends 6% smaller and its cell's a ends 7% shorter than in the measured structure from which it began. The calculation leaves out thermal and zero-point expansion."]}, "run_times": {"this_property": ["r²SCAN single point, 2 runs (52 atoms): 10 s (24 k-points) and 18 s (80 k-points) on 16 vCPUs (AMD EPYC).", "r²SCAN single point with band energies, 2 runs (52 atoms, 24 k-points): 15 s (bands at 50 k-points) and 16 s (bands at 22 k-points) on 16 vCPUs (AMD EPYC).", "r²SCAN+SOC single point with band energies (52 atoms, 24 k-points, with a search for the band edges over many further k-points): 32 s on 16 vCPUs (AMD EPYC).", "Together these used 24 vCPU-minutes."]}}